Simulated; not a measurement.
{"formula": "Sr2LaNbN4", "space_group": "Pmn2_1", "property": "band gap", "method": {"name": "HSE06, without phonons or spin–orbit coupling, but for the values that name the coupling", "program": "dft", "known_error": "In our tests on 150 semiconductors to which it gave 1 to 4 eV, HSE06 missed the measured gap by 0.3 eV on average, and was up to about 1 eV too narrow in ionic ones."}, "notes": ["Coordinates of k are in the reciprocal axes of the conventional cell."], "structure": {"cell": {"a": 7.767, "b": 7.113, "c": 5.64}, "sites": [["Sr", "4b", 0.2448, 0.1664, 0], ["La", "2a", 0, 0.3614, 0.494], ["Nb", "2a", 0, 0.6736, 0.9693], ["N", "2a", 0, 0.4047, 0.0546], ["N", "2a", 0, 0.6668, 0.6284], ["N", "4b", 0.2191, 0.8053, 0.0438]], "relaxed_in": "r²SCAN", "starting_structure": "a calculated one from the Alexandria database"}, "values": {"band_gap_eV": 2.71, "gap_type": "indirect", "valence_top_at": "Γ", "conduction_bottom_at": "zone-boundary point k = (0, 0.5, 0)", "least_direct_gap_eV": 2.74, "least_direct_gap_at": "zone-boundary point k = (0, 0.5, 0)", "band_gap_with_spin_orbit_eV": 2.7}, "ground_state": {"method": "r²SCAN", "program": "dft", "energy_above_hull_meV_per_atom": 21, "band_gap_eV": 2.09, "magnetic_order": "none"}, "notes_on_the_results": {"notes": ["The gap with spin–orbit coupling is HSE06's, less the 0.01 eV that the coupling takes from the gap in r²SCAN on this structure."]}, "run_times": {"this_property": ["HSE06 single point with band energies (16 atoms, 36 k-points, bands at 6 k-points): 30 s on 16 vCPUs (AMD EPYC).", "r²SCAN+SOC single point with band energies (16 atoms, 36 k-points, with a search for the band edges over many further k-points): 69 s on 16 vCPUs (AMD EPYC).", "Together these used 26 vCPU-minutes.", "Of these, the runs added for a study of the band edges with spin–orbit coupling (methods run: r²SCAN+SOC) used 18 vCPU-minutes.", "A calculation may also rest on runs that weren't added for it."]}}